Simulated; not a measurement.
{"material": "amorphous Zn₇₁Ga₁₉Sn₁₀ oxide", "family": "amorphous oxide semiconductors", "design": {"base": "Zn", "second": "Sn", "second_percent": 10, "third": "Ga", "third_percent": 19, "fourth": null, "fourth_percent": 0}, "nominal_atomic_percent": {"Ga": 8.66, "O": 54.44, "Sn": 4.56, "Zn": 32.35}, "method": "One cell of this glass, which learned potentials quenched from the melt and DFT then relaxed. One cell's values scatter about the glass's. Springs kept the hot anions from pairing. So fast a quench leaves more disorder than a real glass has, and the composition may really crystallise or unmix. VASP then calculated the cells in r²SCAN+rVV10 at one k-point, without spin. A cell counts as relaxed if no force is over 0.15 eV/Å. A learned potential proposes how the ions follow a strain or a field, and directions in which it slides are pinned. That can leave one cell's modulus a fifth too high. The moduli are Voigt's averages, an upper bound. Neighbours are counted within 1.32 times the cation's usual distance to its three nearest anions, and their means are over the cations. The mean bond length averages each kind of bond's median. The formation energy is from the elements' crystals and molecules, whose runs had their own cutoff and k-meshes, with no correction. The electrons' responses are plain r²SCAN's. ε∞ is from our DFT code, by perturbation theory on a 3×3×3 mesh, with the cells as VASP had relaxed them. The ions' part of κ is VASP's, with Born charges from a finite field at one k-point. The spectrum is VASP's, of independent electrons on a 3×3×3 mesh, with the empty bands raised by HSE06's shift. Tauc's line is fitted where α is 30,000 to 200,000 per cm, and no gap is given where it ends well below the cells' lowest transitions. The index is at 633 nm, from our DFT code's ε∞, with that spectrum's dispersion.", "check_against_measurements": {"summary": "Against measurements on dense films and bulk glasses of oxides and oxynitrides, this method's mean error, and its root-mean-square error in a change, were: density 1% low and 5% (45 cases); Young's modulus 18% low and 21% (29 cases); index 1% high and 3% (34 cases); dielectric constant κ 3% low and 37% (76 cases); Tauc gap 13% low and 23% (31 cases, and 1 with no value). Over amorphous materials of all sorts, they were 1% high and 2% for 50 bond lengths, and 1% high and 13% for 53 coordination numbers. No formation energy or thermal conductivity was compared. Those cases had ε∞ from VASP's finite field at one k-point, so the index and κ with our DFT code's ε∞ haven't been compared with measurements.", "properties": {"density": {"bar": "met", "least_change_taken_as_resolved": "12%"}, "Young's modulus": {"bar": "missed, with an error in a change of 21% (23% among films), against a bar of 11% and 64% for predicting no change", "least_change_taken_as_resolved": "26%"}, "refractive index": {"bar": "missed, with an error in a change of 4.1% among films, against a bar of 3.5% and 19% for predicting no change", "least_change_taken_as_resolved": "7%"}, "dielectric constant κ": {"bar": "missed, with an error in a change of 37% (45% among films), against a bar of 15% and 90% for predicting no change", "least_change_taken_as_resolved": "57%"}, "mean bond length": {"bar": "missed, with an error in a change of 2.7% among films, against a bar of 2% and 22% for predicting no change", "least_change_taken_as_resolved": "4%"}, "mean coordination number": {"bar": "missed, with an error in a change of 13% (15% among films), against a bar of 10% and 69% for predicting no change", "least_change_taken_as_resolved": "17%"}}}, "atoms_in_the_cell": {"Ga": 8, "O": 54, "Sn": 5, "Zn": 32}, "density_g_per_cm3": 5.669, "youngs_modulus_gpa": 99.25, "mean_coordination": 4.333, "mean_bond_length_angstrom": 1.974, "formation_energy_ev_per_atom": -1.673, "static_dielectric_constant": 12.701, "refractive_index": 2.092, "bulk_modulus_gpa": 96.745, "shear_modulus_gpa": 37.339, "electronic_dielectric_constant": 4.134, "hse06_gap_between_levels_at_gamma_ev": 2.611, "failures": [], "structure_from_the_learned_potential": {"cubic_cell_side_angstrom": 10.684, "positions_angstrom": {"Ga": [[8.032, 5.03, 7.7], [2.578, 3.87, 8.848], [6.653, 1.491, 6.318], [7.111, 8.526, 0.839], [5.493, 0.069, 9.27], [10.348, 4.88, 9.751], [9.791, 1.566, 2.583], [4.856, 10.578, 1.603]], "O": [[9.543, 4.077, 8.227], [4.041, 4.222, 1.631], [3.228, 2.296, 4.302], [9.134, 4.787, 0.43], [4.362, 7.275, 2.89], [3.439, 10.189, 2.839], [2.99, 5.613, 8.28], [6.008, 0.353, 5.025], [2.531, 3.204, 7.125], [8.856, 3.127, 3.075], [8.834, 0.184, 3.241], [0.176, 6.651, 9.664], [4.77, 8.765, 5.674], [8.005, 8.36, 4.5], [6.392, 1.183, 8.141], [6.258, 6.796, 0.565], [1.83, 5.049, 4.843], [8.986, 1.424, 8.915], [7.718, 9.347, 7.104], [1.602, 6.79, 2.727], [0.04, 2.952, 5.603], [10.355, 0.013, 6.493], [9.854, 9.172, 9.162], [6.349, 9.605, 2.098], [5.207, 0.926, 0.138], [8.849, 8.234, 1.302], [1.192, 3.892, 10.048], [9.886, 1.724, 0.782], [9.868, 5.758, 3.895], [4.056, 9.135, 0.465], [0.177, 8.83, 4.181], [2.972, 6.66, 0.381], [10.106, 7.221, 6.256], [8.129, 6.656, 8.577], [7.847, 5.037, 5.869], [1.994, 8.773, 8.562], [2.407, 7.561, 5.78], [2.61, 10.592, 5.965], [6.837, 3.37, 0.399], [5.523, 2.932, 6.245], [3.888, 10.55, 8.338], [0.977, 1.359, 8.394], [2.325, 1.039, 0.339], [0.774, 1.208, 3.445], [1.3, 9.207, 1.045], [4.858, 7.779, 8.36], [4.73, 5.742, 5.949], [8.325, 2.182, 6.132], [6.783, 9.404, 9.806], [4.076, 3.065, 9.411], [0.979, 3.845, 2.376], [5.642, 1.642, 2.596], [6.096, 4.49, 3.353], [6.404, 4.722, 8.579]], "Sn": [[3.374, 8.92, 7.059], [0.81, 6.875, 4.63], [2.829, 8.146, 1.885], [1.448, 3.159, 4.201], [9.996, 1.997, 7.274]], "Zn": [[10.414, 8.391, 0.202], [0.783, 1.934, 10.374], [8.316, 10.339, 8.73], [9.875, 7.468, 8.147], [7.275, 5.255, 10.487], [8.518, 6.614, 4.983], [8.393, 2.432, 10.439], [6.984, 0.386, 3.298], [6.579, 9.178, 5.481], [1.79, 0.338, 2.002], [9.248, 8.971, 3.03], [5.258, 5.772, 2.102], [2.766, 1.351, 7.348], [7.063, 3.132, 2.317], [2.981, 4.918, 6.323], [8.989, 3.677, 4.941], [4.121, 7.165, 4.754], [9.896, 4.757, 2.229], [6.01, 4.486, 5.268], [4.843, 2.826, 0.444], [6.828, 8.055, 8.256], [2.047, 6.92, 9.341], [2.67, 10.113, 10.051], [5.478, 3.008, 8.179], [4.951, 5.875, 7.888], [0.531, 10.119, 8.211], [2.289, 5.118, 1.64], [4.01, 0.39, 4.585], [4.511, 3.156, 3.226], [0.903, 10.486, 4.926], [4.639, 7.449, 10.29], [9.346, 9.105, 5.886]]}}, "structure_relaxed_by_dft": {"cubic_cell_side_angstrom": 10.636, "positions_angstrom": {"Ga": [[8.019, 5.017, 7.646], [2.541, 3.857, 8.772], [6.634, 1.454, 6.329], [7.095, 8.461, 0.856], [5.473, 0.025, 9.274], [10.315, 4.879, 9.692], [9.739, 1.551, 2.595], [4.841, 10.528, 1.642]], "O": [[9.577, 4.105, 8.126], [3.974, 4.177, 1.569], [3.201, 2.301, 4.293], [9.071, 4.68, 0.388], [4.326, 7.222, 2.861], [3.395, 10.11, 2.853], [3.006, 5.591, 8.242], [5.979, 0.326, 5.04], [2.394, 3.207, 7.04], [8.765, 3.103, 3.037], [8.814, 0.166, 3.298], [0.177, 6.65, 9.626], [4.762, 8.687, 5.656], [7.98, 8.331, 4.471], [6.426, 1.128, 8.16], [6.232, 6.741, 0.569], [1.842, 5.053, 4.772], [8.979, 1.505, 8.88], [7.719, 9.337, 7.076], [1.543, 6.78, 2.671], [0.003, 2.994, 5.544], [10.335, 0.054, 6.459], [9.808, 9.169, 9.119], [6.324, 9.519, 2.133], [5.232, 0.919, 0.175], [8.838, 8.156, 1.304], [1.215, 3.914, 10.054], [9.838, 1.638, 0.787], [9.806, 5.744, 3.854], [4.052, 9.106, 0.459], [0.207, 8.813, 4.164], [2.956, 6.638, 0.364], [10.064, 7.188, 6.213], [8.114, 6.635, 8.539], [7.769, 5.016, 5.825], [1.986, 8.762, 8.527], [2.387, 7.529, 5.763], [2.629, 10.574, 5.958], [6.743, 3.338, 0.373], [5.447, 2.865, 6.282], [3.891, 10.509, 8.305], [1.008, 1.377, 8.394], [2.379, 1.105, 0.379], [0.774, 1.219, 3.451], [1.308, 9.219, 0.996], [4.858, 7.753, 8.322], [4.717, 5.69, 5.9], [8.286, 2.187, 6.129], [6.789, 9.345, 9.792], [3.992, 2.914, 9.272], [0.938, 3.812, 2.335], [5.567, 1.565, 2.654], [6.034, 4.432, 3.324], [6.392, 4.703, 8.546]], "Sn": [[3.363, 8.894, 7.021], [0.8, 6.849, 4.595], [2.805, 8.12, 1.87], [1.43, 3.167, 4.173], [10.0, 2.038, 7.235]], "Zn": [[10.38, 8.364, 0.187], [0.789, 1.938, 10.362], [8.285, 10.372, 8.706], [9.843, 7.48, 8.095], [7.215, 5.213, 10.434], [8.46, 6.585, 4.961], [8.381, 2.476, 10.428], [6.966, 0.333, 3.333], [6.558, 9.108, 5.475], [1.783, 0.367, 2.009], [9.248, 8.917, 3.005], [5.197, 5.715, 2.066], [2.83, 1.385, 7.37], [6.968, 3.05, 2.277], [2.971, 4.888, 6.27], [8.892, 3.655, 4.896], [4.095, 7.116, 4.72], [9.809, 4.732, 2.206], [5.954, 4.377, 5.243], [4.691, 2.767, 0.4], [6.829, 8.039, 8.222], [2.046, 6.919, 9.272], [2.649, 10.104, 10.032], [5.556, 2.963, 8.236], [4.954, 5.857, 7.823], [0.541, 10.106, 8.176], [2.213, 5.085, 1.538], [4.014, 0.426, 4.57], [4.446, 3.146, 3.181], [0.95, 10.459, 4.911], [4.629, 7.418, 10.239], [9.322, 9.108, 5.835]]}}, "run_times": ["r²SCAN response to a field in our DFT code, 4 runs (99 to 103 atoms): 27 to 35 s each on one H100."]}